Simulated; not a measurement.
{"formula": "Sr6ScAl(BO3)6", "space_group": "R-3", "property": "point defect", "of": {"defect": "interstitial H"}, "method": {"name": "r²SCAN supercell at one k-point, searched from several starting structures in PBEsol, corrected for its size, and set against HSE06's band edges", "program": "VASP 6.6.1, with our DFT code for the band edges and the permittivity, and pydefect 0.10.1 for the correction"}, "notes": ["Charges from +1 to −1 were calculated, in a supercell of 128 atoms whose images lie 12.0 Å apart. There, at one mean-value k-point, away from Γ, VASP relaxed eleven defect structures with PBEsol, and then, with r²SCAN, the best at each charge that the defect held. A relaxation stops, often at its first step in the second functional, once it is predicted to gain under 4 meV more in the first or 8 meV in the second, and that gain is counted. One that runs out of steps may have up to 50 meV left. The size correction (after Kumagai and Oba) uses a static permittivity of 9.9 to 10.5 by axis.", "Only its likeliest places were calculated, so a lower one may have been missed. Only the nearest neighbours are listed, so longer bonds may be left out.", "The remaining notes are on the crystal's structure and ground state.", "The gap in r²SCAN is typically 20 to 30% too narrow, by our tests."], "caution": "Some of these results are doubtful; see the notes after them.", "structure": {"cell": {"a": 12.04, "c": 9.002}, "sites": [["Sr", "18f", 0.0401, 0.4727, 0.305], ["Sc", "3a", 0, 0, 0], ["Al", "3b", 0, 0, 0.5], ["B", "18f", 0.056, 0.1864, 0.2388], ["O", "18f", 0.0108, 0.2643, 0.1914], ["O", "18f", 0.0279, 0.8754, 0.1428], ["O", "18f", 0.0439, 0.1501, 0.3862]], "relaxed_in": "r²SCAN", "starting_structure": "a calculated one from the Materials Cloud three-dimensional crystals database, as copied in the data set Massive Atomic Diversity"}, "values": {"stable_charges": null, "transition_levels": null, "formation_energy_with_fermi_level_at_valence_band_top_eV": null, "formation_energy_with_fermi_level_in_mid_gap_eV": null}, "ground_state": {"method": "r²SCAN", "program": "our DFT code", "energy_above_hull_meV_per_atom": 0, "magnetic_order": "none"}, "notes_on_the_results": {"notes": ["The band edges are HSE06's, by our DFT code, 6.9 eV apart. Aligned by the mean electrostatic potential, HSE06's valence-band top lies 0.85 eV below r²SCAN's, and its conduction-band bottom 0.62 eV above r²SCAN's, whose gap is 5.41 eV with the supercell's settings. Unless it is said below, a deep level stays put while those edges move, so its depth changes by that edge's shift.", "The defect's levels aren't settled, since at a charge of 0 and −1 a run didn't finish or didn't settle.", "The study goes on without counting those runs of the defect, so none of the numbers below is settled. As the Fermi level rises through the gap, the defect's charge goes from +1 to −1. (+1/−1) lies 3.68 eV above the valence-band top and 3.21 eV below the conduction-band bottom. It takes more than one electron at once (negative U), and there the charge 0 lies 1.25 eV higher. A missing state could only deepen the donor level.", "At a charge of +1, it has 1 O at 0.99 Å. At a charge of −1, it has 1 B at 1.27 Å.", "Formation energy, not settled: 1.92 eV with the Fermi level in mid-gap (−1.52 eV at the valence-band top and −1.05 eV at the conduction-band bottom), under the conditions of growth that favour the defect most, with a chemical potential, counted from the element at 0 K, of −0.71 eV for H, in equilibrium with H₂ gas at 1000 K and 1 bar. Steam and other gaseous compounds are counted only as solids at 0 K, so in a crystal that hydrogen reduces easily the true energy is higher. Where the energy is below zero, the defect would form until it had moved the Fermi level. From H₂ gas at 1000 K and 1 bar, whatever else that would form, H⁺ costs −1.52 eV with the Fermi level at the valence-band top.", "At a charge of 0 and −1 at least one starting structure didn't settle, or rearranged the whole cell, and is left out."], "on_the_method": {"known_error": "This sort of defect wasn't checked systematically, but donors' levels deeper than 0.1 eV were 0.4 eV from measured ones on average, and anion vacancies' 0.6 eV; formation energies were 0.5 eV off for Schottky and Frenkel pairs, nearly all in halides, and a like calculation of neutral oxygen vacancies was 0.8 eV off."}}, "run_times": {"this_property": ["Our DFT code, r²SCAN single point (32 atoms, 3×3×3 k-mesh): 7 s on 4 vCPUs (Intel Xeon 6975P-C).", "Our DFT code, HSE06 single point with band energies (32 atoms, 3×3×3 k-mesh, bands at 4 k-points): 2.0 min on 16 vCPUs (AMD EPYC).", "Our DFT code, r²SCAN single point with band energies (32 atoms, 4×4×4 k-mesh, bands at 4 k-points): 4 s on 16 vCPUs (AMD EPYC).", "Our DFT code, r²SCAN DFPT Γ-point phonons, permittivity and Born charges with their ground state (32 atoms, 3×3×3 k-mesh, further k-points of its own for the field's response): 55 s on 16 vCPUs (AMD EPYC).", "pydefect, finite-size charge corrections, 11 runs: 2 to 3 s each on 4 vCPUs, summing to 29 s.", "Its runs, timed or not, include those on the perfect crystal, and any on an element, but not those behind its hull of competing phases."]}}